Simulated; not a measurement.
{"formula": "Y2ScGa2", "space_group": "P4/mbm", "property": "Bader charges", "method": {"name": "r²SCAN, with Bader's analysis of the density", "program": "our DFT code", "known_error": "In our tests on over 100 crystals, our DFT code's and VASP's mean charges of an element differed by 0.01 e in the median, and by about 0.3 e at most, in perchlorates, where our DFT code's match a calculation with all the electrons."}, "notes": ["A Bader charge is not an oxidation state: in a salt it's usually smaller, and in an alloy it also counts how the atoms share the space.", "Our own script averages the atoms' charges, and gives any maximum of the density on a bond between two like atoms of a non-metal or metalloid to those atoms.", "Electrons between the atoms, as in an electride, count as an atom's unless the density has a maximum there."], "values": {"mean_charges_e": {"Y": 1.48, "Sc": 0.92, "Ga": -1.94}, "mean_basin_volumes_Å3": {"Y": 18.2, "Sc": 19.4, "Ga": 31.7}}, "structure": {"cell": {"a": 7.493, "c": 4.243}, "sites": [["Y", "4g", 0.1762, 0.6762, 0], ["Sc", "2b", 0, 0, 0.5], ["Ga", "4h", 0.3779, 0.8779, 0.5]], "relaxed_in": "r²SCAN", "starting_structure": "a calculated one from the Open Quantum Materials Database"}, "ground_state": {"method": "r²SCAN", "program": "our DFT code", "energy_above_hull_meV_per_atom": 10, "magnetic_order": "none"}, "run_times": {"this_property": ["Our DFT code, r²SCAN single point with Bader charges (10 atoms, 384 k-points): 27 s on 4 vCPUs (AMD EPYC)."]}}